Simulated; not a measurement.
{"material": "amorphous SiO₂/largely crystalline HfO₂ with an oxide layer of 75% Eu and 25% La", "family": "dipole layers between amorphous silica and largely crystalline hafnia", "design": {"dopant": "Eu", "codopant": "La", "share": 25}, "added_cations_1e14_per_cm2": {"Eu": 5.44, "La": 1.81}, "method": "Learned potentials made this structure. NEP89 quenched the two films, and PET-MAD relaxed them, and then, with every mass set to 25 u, melted the middle of the stack at 5000 K, held it at 3200 K for 4.5 ps, cooled it to 1400 K in 9 ps and then to 100 K, and relaxed it. r²SCAN in VASP at 420 eV (PAW, Γ point, dipole correction) then relaxed it for up to 12 steps, towards 0.12 eV/Å. Atoms tagged 0 stayed where the potentials put them, and those tagged 2 moved as one body. A threshold shift is the vacuum step of a blank, which is the same stack with a layer of HfO₂, less this stack's. The learned potential is poor for open 4f shells, so it melted Y in place of Eu, and only the DFT relaxation tells the two apart. There Eu is trivalent, with its 4f electrons held in the core, so their levels are left out of the gap. Our DFT code has no PAW file of Eu, Gd or Yb with 4f in the core, so VASP calculated these cells. The undoped ones are our DFT code's.", "check_against_measurements": "This method missed its check: for six elements, differences between mean shifts were 0.32 V off, where 0.25 was allowed and predicting no change gives 0.44. That supports a large change's direction, and not its size. The other quantities are unchecked. No measured shift was compared for Eu.", "limits": "There is no silicon channel, gate metal or fixed charge, and the layer was put at the interface by hand. The potentials have no explicit long-range electrostatics. PET-MAD's energies favour large dipoles more than r²SCAN's do, so it probably exaggerates differences between layers. The slab's free faces can set its gap. The melt's height is fixed by an assumed volume for each oxide, which the added thickness mostly repeats.", "note": "This is one small glass. Its step scatters from glass to glass by 0.6 to 1.2 V, depending on the layer, so only the mean of many is a prediction. A state's shares are of its weight inside VASP's PAW spheres, and another division would give other shares.", "zero_of_the_shifts": "The blank only adds HfO₂ to HfO₂, which should shift nothing, yet its vacuum step lies 0.26 ± 0.05 V from that of the stack with no layer, for an unknown cause. So the zero of these shifts is unsure by about that much, and those from the blank were mostly more negative than the measured ones.", "threshold_shift_of_all_cells_V": {"mean": -0.453, "standard_error": 0.068, "cells": 128, "mean_from_the_stack_with_no_layer": -0.188}, "r2SCAN": {"vacuum_step_hafnia_less_silica_eV": -0.512, "slab_gap_eV": 4.388, "highest_filled_state_shares": {"O": 0.91, "Si": 0.0, "Hf": 0.06, "Eu": 0.02, "La": 0.01}, "lowest_empty_state_shares": {"O": 0.19, "Si": 0.06, "Hf": 0.09, "Eu": 0.2, "La": 0.46}, "threshold_shift_V": -0.504, "largest_force_left_eV_per_angstrom": 0.272, "dopants": {"Eu": {"effective_coordination_number": 5.22, "oxygen_bond_angstrom": 2.3, "share_of_its_oxygens_on_Si": 0.48, "share_of_its_oxygens_on_Hf": 0.52}, "La": {"effective_coordination_number": 6.36, "oxygen_bond_angstrom": 2.463, "share_of_its_oxygens_on_Si": 0.31, "share_of_its_oxygens_on_Hf": 0.77}}, "Si_O_Si_bridges": 41, "oxygens_on_one_Si": 14, "O_O_bonds": 0}, "structure_from_the_learned_potentials": {"cell_angstrom": [10.5, 10.5, 30.0], "elements": "O Si O O O Si Si Si Si O O Si O O O O Si O O O O O O Si O Si O O O O O Si O O O O Si O O Si O O Si O Si Si O O O Si Si Si Si O Si Si O Si O O O Si Si O O O O O O O O O O Hf O O O Hf Hf Hf O O O Hf O O O O Hf Hf Hf Hf O Hf Hf O O O O O Hf Hf O O O Hf Hf Hf O O O O O O O Hf O O O O O O O Hf O O Hf Hf Hf O O Hf O O O O Hf O O O O O O Hf O Eu La O Eu O Eu O O Eu O O O O La Eu Eu O O O", "tags": "10011101111111000001100011010111011110101011100001010001110100000111000122221112212121111111212211222121222122221112111221121212211122112211221211111111111111111111", "positions_angstrom": [[6.236, 0.375, 11.419], [4.524, 10.298, 6.151], [1.972, 4.996, 6.697], [3.76, 0.002, 10.373], [2.494, 5.07, 11.181], [5.913, 4.421, 12.358], [3.104, 3.962, 7.267], [1.98, 5.618, 12.617], [7.667, 1.064, 11.051], [0.311, 7.963, 11.098], [8.85, 7.094, 12.656], [0.134, 7.288, 12.634], [6.333, 3.248, 13.36], [7.359, 2.468, 10.251], [4.598, 0.019, 7.789], [3.506, 0.895, 5.488], [0.924, 6.164, 7.162], [7.426, 4.479, 6.544], [9.435, 8.549, 8.861], [2.687, 4.86, 13.845], [0.085, 8.311, 13.926], [1.912, 10.171, 7.092], [0.801, 6.593, 8.731], [9.848, 1.529, 6.495], [0.344, 5.611, 12.64], [8.1, 6.483, 11.38], [3.828, 8.836, 5.927], [1.261, 1.332, 17.116], [4.62, 3.964, 6.6], [5.596, 5.823, 13.079], [4.533, 6.443, 10.23], [10.247, 7.41, 9.687], [3.237, 8.404, 8.445], [4.261, 7.7, 14.565], [6.878, 7.418, 11.047], [6.894, 7.046, 15.067], [4.729, 10.281, 11.718], [7.57, 10.186, 7.744], [9.051, 4.474, 15.015], [2.565, 8.672, 6.971], [2.061, 0.291, 15.048], [9.697, 3.078, 6.902], [10.25, 3.851, 15.925], [8.584, 1.344, 12.312], [5.368, 7.746, 10.67], [2.15, 1.126, 6.37], [9.974, 0.565, 7.808], [9.91, 5.659, 6.778], [6.497, 2.114, 7.131], [3.808, 4.996, 10.247], [7.138, 0.727, 6.56], [0.736, 1.094, 15.569], [8.919, 4.444, 7.25], [8.658, 4.427, 8.868], [4.135, 9.626, 9.074], [7.374, 3.969, 9.741], [5.478, 8.78, 9.446], [5.416, 6.63, 14.566], [6.092, 4.233, 8.746], [4.116, 0.396, 13.038], [2.488, 2.455, 7.266], [8.942, 10.105, 8.626], [6.124, 3.7, 7.203], [1.508, 7.546, 6.488], [8.492, 1.073, 5.716], [7.33, 4.878, 11.253], [8.576, 0.149, 10.083], [9.104, 6.363, 10.159], [3.309, 4.565, 8.732], [6.03, 0.002, 5.615], [0.724, 1.404, 5.638], [4.856, 4.056, 11.163], [3.626, 2.707, 22.695], [5.376, 3.824, 22.976], [0.129, 5.234, 22.494], [5.369, 5.195, 24.445], [6.814, 6.734, 18.523], [6.967, 0.095, 20.402], [7.109, 5.498, 20.369], [7.129, 1.241, 24.085], [7.127, 10.484, 22.503], [8.714, 3.988, 20.864], [1.875, 10.445, 24.457], [3.049, 4.512, 15.734], [7.124, 7.958, 22.686], [5.364, 6.613, 20.694], [1.989, 9.246, 20.815], [4.773, 0.078, 16.208], [0.192, 5.615, 20.334], [3.639, 0.23, 20.388], [8.891, 3.026, 19.068], [5.314, 2.83, 18.92], [3.614, 5.235, 22.494], [1.938, 8.014, 18.897], [8.88, 3.823, 22.979], [8.873, 5.198, 24.446], [3.676, 1.454, 18.562], [3.7, 4.092, 18.64], [8.882, 10.445, 24.456], [5.377, 10.446, 24.459], [5.374, 9.076, 22.986], [3.604, 5.388, 20.312], [3.623, 10.483, 22.502], [0.452, 9.468, 18.763], [0.129, 2.708, 22.696], [3.62, 6.486, 24.079], [1.877, 3.825, 22.982], [0.318, 0.031, 20.417], [0.128, 10.485, 22.498], [0.122, 7.959, 22.689], [5.38, 2.388, 24.505], [1.869, 7.638, 24.509], [0.039, 4.225, 18.955], [8.847, 9.674, 20.715], [5.346, 1.38, 20.468], [3.628, 1.238, 24.085], [5.346, 4.062, 20.737], [8.841, 6.556, 20.411], [5.337, 9.295, 20.872], [1.879, 2.388, 24.513], [5.374, 7.635, 24.507], [1.945, 4.122, 20.811], [6.67, 9.463, 18.757], [7.121, 6.488, 24.075], [3.695, 6.811, 18.687], [7.119, 5.234, 22.49], [5.294, 7.933, 19.202], [8.874, 9.076, 22.982], [0.128, 1.237, 24.086], [7.09, 4.165, 18.799], [8.251, 9.188, 16.592], [3.017, 0.07, 17.07], [7.13, 2.709, 22.692], [8.87, 7.638, 24.506], [1.955, 6.641, 20.52], [1.965, 1.29, 20.554], [1.872, 9.076, 22.983], [3.622, 7.959, 22.695], [7.448, 1.488, 18.999], [3.465, 2.713, 15.627], [1.873, 5.196, 24.456], [8.878, 2.388, 24.512], [10.171, 1.636, 19.513], [0.122, 6.49, 24.079], [6.018, 2.659, 16.959], [8.59, 2.181, 14.187], [7.099, 4.928, 16.537], [2.026, 7.245, 12.795], [5.014, 1.597, 14.577], [4.935, 5.392, 15.622], [1.739, 2.783, 18.964], [1.11, 4.586, 16.411], [3.688, 9.424, 18.8], [6.845, 0.394, 16.997], [4.765, 8.639, 11.884], [7.131, 0.7, 14.818], [9.226, 3.137, 17.025], [0.341, 2.607, 14.961], [8.92, 8.18, 18.54], [2.377, 8.668, 14.491], [8.517, 9.076, 14.573], [9.855, 0.383, 15.104], [0.33, 6.844, 18.612], [2.271, 8.69, 16.788]]}, "structure_after_r2SCAN": {"cell_angstrom": [10.5, 10.5, 30.0], "elements": "O Si O O O Si Si Si Si O O Si O O O O Si O O O O O O Si O Si O O O O O Si O O O O Si O O Si O O Si O Si Si O O O Si Si Si Si O Si Si O Si O O O Si Si O O O O O O O O O O Hf O O O Hf Hf Hf O O O Hf O O O O Hf Hf Hf Hf O Hf Hf O O O O O Hf Hf O O O Hf Hf Hf O O O O O O O Hf O O O O O O O Hf O O Hf Hf Hf O O Hf O O O O Hf O O O O O O Hf O Eu La O Eu O Eu O O Eu O O O O La Eu Eu O O O", "tags": "10011101111111000001100011010111011110101011100001010001110100000111000122221112212121111111212211222121222122221112111221121212211122112211221211111111111111111111", "positions_angstrom": [[6.199, 0.389, 11.403], [4.524, 10.298, 6.151], [1.972, 4.996, 6.697], [3.74, 0.027, 10.341], [2.492, 4.961, 11.23], [5.892, 4.425, 12.313], [3.104, 3.962, 7.267], [1.969, 5.502, 12.674], [7.638, 1.058, 11.027], [0.3, 7.886, 11.106], [8.849, 7.011, 12.639], [0.142, 7.188, 12.637], [6.371, 3.288, 13.323], [7.345, 2.448, 10.202], [4.598, 0.019, 7.789], [3.506, 0.895, 5.488], [0.924, 6.164, 7.162], [7.426, 4.479, 6.544], [9.435, 8.549, 8.861], [2.661, 4.781, 13.932], [0.07, 8.238, 13.904], [1.912, 10.171, 7.092], [0.801, 6.593, 8.731], [9.848, 1.529, 6.495], [0.326, 5.502, 12.639], [8.065, 6.472, 11.36], [3.828, 8.836, 5.927], [1.181, 1.291, 17.07], [4.62, 3.964, 6.6], [5.519, 5.818, 13.013], [4.474, 6.433, 10.266], [10.229, 7.396, 9.682], [3.237, 8.404, 8.445], [4.243, 7.668, 14.56], [6.815, 7.398, 11.118], [6.872, 7.011, 14.974], [4.686, 10.311, 11.7], [7.57, 10.186, 7.744], [9.086, 4.616, 15.062], [2.565, 8.672, 6.971], [2.059, 0.379, 14.98], [9.697, 3.078, 6.902], [10.244, 3.883, 15.937], [8.563, 1.362, 12.268], [5.314, 7.735, 10.704], [2.15, 1.126, 6.37], [9.974, 0.565, 7.808], [9.91, 5.659, 6.778], [6.497, 2.114, 7.131], [3.778, 4.968, 10.262], [7.138, 0.727, 6.56], [0.707, 1.126, 15.505], [8.919, 4.444, 7.25], [8.658, 4.427, 8.868], [4.135, 9.626, 9.074], [7.373, 3.956, 9.73], [5.458, 8.756, 9.463], [5.383, 6.589, 14.517], [6.092, 4.233, 8.746], [4.024, 0.435, 12.987], [2.488, 2.455, 7.266], [8.942, 10.105, 8.626], [6.124, 3.7, 7.203], [1.508, 7.546, 6.488], [8.492, 1.073, 5.716], [7.308, 4.868, 11.226], [8.545, 0.12, 10.08], [9.028, 6.393, 10.103], [3.309, 4.565, 8.732], [6.03, 0.002, 5.615], [0.724, 1.404, 5.638], [4.86, 4.014, 11.118], [3.574, 2.734, 22.588], [5.324, 3.851, 22.87], [0.077, 5.261, 22.388], [5.317, 5.222, 24.339], [6.769, 6.76, 18.46], [6.911, 0.124, 20.325], [7.06, 5.527, 20.288], [7.077, 1.268, 23.979], [7.075, 10.511, 22.397], [8.63, 4.0, 20.789], [1.823, 10.472, 24.351], [3.05, 4.521, 15.859], [7.072, 7.985, 22.58], [5.312, 6.639, 20.607], [1.94, 9.284, 20.731], [4.717, 0.078, 16.128], [0.156, 5.667, 20.261], [3.596, 0.269, 20.307], [8.823, 3.058, 19.002], [5.282, 2.858, 18.84], [3.562, 5.262, 22.388], [1.887, 8.068, 18.844], [8.828, 3.85, 22.873], [8.821, 5.224, 24.34], [3.666, 1.494, 18.475], [3.694, 4.174, 18.485], [8.83, 10.472, 24.349], [5.325, 10.472, 24.353], [5.322, 9.102, 22.88], [3.558, 5.431, 20.217], [3.571, 10.51, 22.396], [0.408, 9.51, 18.693], [0.077, 2.735, 22.59], [3.568, 6.513, 23.973], [1.825, 3.852, 22.876], [0.27, 0.077, 20.331], [0.076, 10.512, 22.392], [0.07, 7.986, 22.583], [5.328, 2.415, 24.399], [1.817, 7.665, 24.403], [-0.077, 4.297, 18.89], [8.796, 9.715, 20.621], [5.296, 1.406, 20.38], [3.576, 1.265, 23.979], [5.279, 4.086, 20.633], [8.79, 6.569, 20.344], [5.287, 9.325, 20.784], [1.827, 2.414, 24.406], [5.322, 7.662, 24.401], [1.905, 4.177, 20.704], [6.631, 9.475, 18.699], [7.069, 6.515, 23.969], [3.644, 6.867, 18.614], [7.067, 5.261, 22.384], [5.245, 7.96, 19.127], [8.822, 9.103, 22.876], [0.076, 1.264, 23.98], [7.038, 4.191, 18.73], [8.254, 9.17, 16.519], [2.984, 0.118, 17.02], [7.078, 2.736, 22.586], [8.818, 7.665, 24.4], [1.925, 6.683, 20.443], [1.922, 1.311, 20.42], [1.82, 9.103, 22.876], [3.57, 7.986, 22.589], [7.373, 1.536, 18.952], [3.39, 2.72, 15.766], [1.821, 5.223, 24.35], [8.826, 2.415, 24.406], [10.092, 1.687, 19.482], [0.07, 6.517, 23.973], [5.995, 2.696, 16.864], [8.558, 2.232, 14.162], [7.106, 4.972, 16.492], [2.002, 7.136, 12.796], [4.943, 1.677, 14.541], [4.935, 5.344, 15.56], [1.671, 2.848, 18.819], [1.109, 4.577, 16.476], [3.644, 9.468, 18.725], [6.825, 0.403, 16.92], [4.704, 8.669, 11.884], [7.085, 0.695, 14.714], [9.188, 3.096, 16.966], [0.325, 2.662, 14.943], [8.876, 8.215, 18.511], [2.363, 8.707, 14.439], [8.459, 9.043, 14.453], [9.847, 0.408, 14.995], [0.296, 6.891, 18.561], [2.221, 8.749, 16.737]]}, "run_times": ["melt and quench of 2 cells with the learned potential PET-MAD, 64 runs (164 atoms): 1,841 to 7,386 s each on 4 vCPUs (AMD EPYC, Intel Xeon).", "r²SCAN relaxation in VASP, 128 runs (164 atoms): 1,684 to 7,032 s each on 16 vCPUs (AMD EPYC, Intel Xeon).", "HSE06 single point in VASP, 4 runs (164 atoms): 1,469 to 5,395 s each on 16 vCPUs (AMD EPYC, Intel Xeon)."]}